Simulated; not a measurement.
{"title": "Surface group's replacement, on α-cristobalite SiO₂(101) with 4.9 single silanols per nm²: phenol replaces a surface OH with OPh, releasing H₂O", "sort": "surface group's replacement", "process": "Steps of this sort occur in a surface's treatment before or during atomic layer deposition. These molecules and this surface are one of many combinations that were calculated for comparison, and need not be a working process.", "equation": "OH* + phenol → OPh* + H₂O", "notation": "A star marks what is bound to the surface.", "surface": "α-cristobalite SiO₂(101) with 4.9 single silanols per nm²", "molecules": ["phenol", "H₂O, water"], "series": [{"series": "on several surfaces: phenol replaces a surface OH with OPh, releasing H₂O", "what_changes": "the surface", "here": "α-cristobalite SiO₂(101) with 4.9 single silanols per nm²"}, {"series": "on α-cristobalite SiO₂(101) with 4.9 single silanols per nm²: HY replaces a surface OH with Y, releasing H₂O", "what_changes": "the molecule HY", "here": "phenol"}], "method": {"slab": "The slab was cut from the bulk crystal, with two sheets of tetrahedra. Its lowest layers are held at the bulk's places, and their cut bonds are capped with H. Its top was annealed with the learned potential PET-MAD-S 1.6, and r²SCAN+rVV10 then chose among several forms. The cell has r²SCAN+rVV10's own lattice constants. For this record DFT relaxed all but the 40 held atoms of the slab's 112 (Si₃₂H₁₆O₆₄), in a periodic cell of 12.86 by 12.86 Å at 99° (1.63 nm²) that is 25 Å high. Any DFT that went into making the slab beforehand, as for its lattice constants, was done in our DFT code, another plane-wave PAW code.", "dft": "Plane-wave PAW DFT in VASP 6.6.1, with a cutoff of 500 eV, the Γ point alone, Gaussian smearing of 0.01 eV and a dipole correction. Each gas is one molecule in a box, at the same cutoff. The PAW datasets are VASP's C_GW_new, H_GW, O_GW_new and Si, whose projectors are applied in real space on slabs. Structures were converged on r²SCAN+rVV10's own forces, to 0.03 eV/Å unless a doubt says otherwise, by our optimiser, in which a learned potential only chooses the next point. Each energy is then a single point from a fresh start, with its total moment held at a whole number. Where a closed shell on a slab had orbitals that polarise easily, or a narrow gap, a start with opposed moments was tried too, and a triplet if that won, if the gap was narrow or, in r²SCAN+rVV10, if one atom had filled and empty levels close together. A molecule with a small gap was tried at other total moments. Other methods began from r²SCAN+rVV10's moments, and on a slab kept an open shell's total. The lowest state is given, and that search can miss a lower one. The values in HSE06-D3(BJ), rev-vdW-DF2 and RPBE are such single points on r²SCAN+rVV10's structures, and not those methods' own minima or saddles. RPBE has no dispersion term, so can put a state that dispersion binds, as it does a large adsorbed molecule, far too high. Short launches in RPBE start each run, seed its spins, and print the charges of r²SCAN+rVV10's orbitals, which they then hold still. Their energies and forces, of which VASP can warn, aren't used.", "search": "Paths were searched with the potential PET-MAD (PET-MAD-S 1.6, learned from r²SCAN without spin), with D3(BJ) added. From 4 choices of reacting atoms it relaxed 274 poses with the bonds half made, tried to climb from 34 of them to saddles, and drove the bonds from 20 other starts, and found 44 paths, repeats included. The choices were of these sorts: in place of an OH bonded to one Si, with the molecule's hydrogen going straight to the OH; in place of an OH bonded to one Si, with the molecule's proton passed on by an OH bonded to one Si. A second learned potential made 172 further searches for saddles and relaxed 200 poses of the adsorbed gas. 8 of the lowest paths were then tried in DFT. The record gives one that runs downhill from the gas if there is one, and otherwise the lowest, preferring those without side reactions. Each saddle has a negative curvature in DFT, and was followed down on both sides. A lower path, or another reaction altogether, may exist. Any barrier between the gas and the path's start wasn't searched for in DFT.", "clusters": "A value “on a cluster” is the slab's in HSE06-D3(BJ), plus the named method's less HSE06-D3(BJ)'s on C6H10O5Si, which is cut from each structure around the reacting atoms, with H on its 3 cut bonds. A gas is its own cluster. Those runs are PySCF's, all-electron and scalar-relativistic (X2C), with density fitting and no counterpoise correction. The functionals are in x2c-TZVPPall with added diffuse functions, and the VV10 and rVV10 terms are evaluated on densities that were converged without them. Whatever the cluster leaves out, such as most of a molecule's binding by dispersion, stays the hybrid's. As a test of the cut, the change from r²SCAN+rVV10 to HSE06-D3(BJ) in the barrier differs by 0.05 eV between cluster and slab, or 4% of that value. In six other cases, ωB97M-V's values on a cluster lay a mean 0.07 eV (6%) from its values on the whole slab in our DFT code, mostly binding more, and 0.19 eV (25%) for one adsorption.", "zero_point_terms": "They are harmonic, from the vibrations of 19 atoms at and around the reacting bonds, with all the others held. Each is for r²SCAN+rVV10's own states, and needn't suit a method whose value is between others. DFT's are from central differences of 0.03 Å, which soften the turning of an X–H, so that a free H₂'s or HF's reads up to about 200i cm⁻¹. "}, "known_errors": ["This sort of step hasn't been checked against measurements. Where 17 of our saddles' energies from the gas were set against experiments, mostly for small molecules on silicon and metals, r²SCAN+rVV10 was off by 0.38 eV on average (70% of their mean size), and too low in 16. On the same structures the error was 0.30 eV (55%) in rev-vdW-DF2, 0.28 eV (51%) in RPBE. These checks, and any counts of repeated searches, are from calculations in our DFT code, another code. On our DFT code's structures for 81 cases, VASP's barriers and energies differed from that code's by a mean 0.016 eV in r²SCAN+rVV10 (1.4% of their mean size), by 0.009 eV or less in HSE06-D3(BJ) and RPBE (under 1%), and by 0.031 eV in rev-vdW-DF2 (3%). In the 38 quickest of 64 cases that were repeated whole, r²SCAN+rVV10's values differed by a median 0.013 eV (1%). But three of those searches ended with another path or site, and had values up to fourfold, or 1.5 eV, apart.", "In 97 random steps of this kind, searched with one potential, a second search with twice the tries found a path more than 0.1 eV lower, or one with no barrier, in 16, where barriers averaged 0.9 eV. Three slower ones hadn't ended, and neither search can find a mechanism that wasn't among its routes.", "In our DFT code, a finer k-mesh moved barriers and reaction energies by under 0.01 eV on average (under 1%), and by 0.17 eV at most.", "Energies are electronic ones, extrapolated to no smearing, with no zero-point, thermal or entropy terms and no spin–orbit coupling. They hold for this slab and coverage, and the slab's size wasn't varied for this case."], "reacting_bonds": {"site_and_mechanism": "in place of an OH bonded to one Si, with the molecule's hydrogen going straight to the OH", "bonds_to_form": ["H120–O105", "Si81–O113"], "bonds_to_break": ["O113–H120", "Si81–O105"]}, "outcome": "One saddle was found on the path.", "values": [{"quantity": "barrier", "definition": "The energy of the saddle less that of the adsorbed complex. The path itself starts 0.30 eV above the latter, and no barrier between those two was calculated.", "eV": {"r²SCAN+rVV10": 1.51, "HSE06-D3(BJ)": 1.62, "rev-vdW-DF2": 1.44, "RPBE": 1.9, "ωB97M-V on a cluster": 1.64}, "agreement": "The slab's 3 methods with dispersion span 0.18 eV, or 12% of r²SCAN+rVV10's value.", "zero_point_term_to_add_eV": {"r²SCAN+rVV10": -0.11}}, {"quantity": "saddle's energy from the gas", "definition": "The energy of the saddle less that of the reactants apart. It's negative where the saddle lies below the gas's level.", "eV": {"r²SCAN+rVV10": 0.56, "HSE06-D3(BJ)": 0.61, "rev-vdW-DF2": 0.56, "RPBE": 1.68, "ωB97M-V on a cluster": 0.64}, "agreement": "The slab's 3 methods with dispersion agree on the sign, and span 0.05 eV, or 9% of r²SCAN+rVV10's value. RPBE, without dispersion, has the same sign as r²SCAN+rVV10.", "zero_point_term_to_add_eV": {"r²SCAN+rVV10": -0.07}}, {"quantity": "reverse barrier", "definition": "The energy of the saddle less that of the path's end.", "eV": {"r²SCAN+rVV10": 1.02, "HSE06-D3(BJ)": 1.14, "rev-vdW-DF2": 0.94, "RPBE": 1.43, "ωB97M-V on a cluster": 1.17}, "agreement": "The slab's 3 methods with dispersion span 0.20 eV, or 20% of r²SCAN+rVV10's value.", "zero_point_term_to_add_eV": {"r²SCAN+rVV10": -0.1}}, {"quantity": "adsorption energy", "definition": "The energy of the adsorbed complex less that of the reactants apart. It's negative where the gas binds, before it reacts. Only places near the reacting sites were searched.", "eV": {"r²SCAN+rVV10": -0.96, "HSE06-D3(BJ)": -1.01, "rev-vdW-DF2": -0.88, "RPBE": -0.22, "ωB97M-V on a cluster": -1.01}, "agreement": "The slab's 3 methods with dispersion agree on the sign, and span 0.13 eV, or 14% of r²SCAN+rVV10's value. RPBE, without dispersion, has the same sign as r²SCAN+rVV10.", "zero_point_term_to_add_eV": {"r²SCAN+rVV10": 0.04}}, {"quantity": "reaction energy", "definition": "The energy of the products apart less that of the reactants apart. It's negative where the step releases energy. The surface after was relaxed from this path's end, and may not be in its lowest form.", "eV": {"r²SCAN+rVV10": -0.04, "HSE06-D3(BJ)": -0.12, "rev-vdW-DF2": -0.01, "RPBE": 0.34, "ωB97M-V on a cluster": -0.15}, "agreement": "The slab's 3 methods with dispersion agree on the sign, and span 0.11 eV. RPBE, without dispersion, has the opposite sign to r²SCAN+rVV10.", "zero_point_term_to_add_eV": {"r²SCAN+rVV10": -0.06}}, {"quantity": "reaction energy to the lowest product found", "definition": "The same equation's energy, to the lowest product of a separate search over sites and conformers, which a learned potential proposed and DFT relaxed. No path to that product was calculated. This case's series take this value. Its route or site, before it relaxed: in place of an OH bonded to one Si, with the molecule's hydrogen going straight to the OH. In it Si81 is bonded to O85, O57, O78 and O113; O113 is bonded to C114 and Si81.", "eV": {"r²SCAN+rVV10": -0.15, "HSE06-D3(BJ)": -0.23, "rev-vdW-DF2": -0.12, "RPBE": 0.3}, "agreement": "The slab's 3 methods with dispersion agree on the sign, and span 0.11 eV, or 73% of r²SCAN+rVV10's value. RPBE, without dispersion, has the opposite sign to r²SCAN+rVV10."}, {"quantity": "reaction energy before anything leaves", "definition": "The energy of the path's end less that of the reactants apart.", "eV": {"r²SCAN+rVV10": -0.46, "HSE06-D3(BJ)": -0.52, "rev-vdW-DF2": -0.38, "RPBE": 0.25, "ωB97M-V on a cluster": -0.54}, "agreement": "The slab's 3 methods with dispersion agree on the sign, and span 0.14 eV, or 30% of r²SCAN+rVV10's value. RPBE, without dispersion, has the opposite sign to r²SCAN+rVV10.", "zero_point_term_to_add_eV": {"r²SCAN+rVV10": 0.03}}, {"quantity": "desorption energy of what leaves", "definition": "The energy of the products apart less that of the path's end. It includes the surface's relaxation afterwards, and no barrier to it was searched for.", "eV": {"r²SCAN+rVV10": 0.42, "HSE06-D3(BJ)": 0.4, "rev-vdW-DF2": 0.37, "RPBE": 0.09, "ωB97M-V on a cluster": 0.39}, "agreement": "The slab's 3 methods with dispersion agree on the sign, and span 0.05 eV, or 12% of r²SCAN+rVV10's value. RPBE, without dispersion, has the same sign as r²SCAN+rVV10.", "zero_point_term_to_add_eV": {"r²SCAN+rVV10": -0.08}}], "rate_constants": {"about": "log₁₀ of rates in s⁻¹ over one saddle at one site, by harmonic transition-state theory. Each takes its method's energies, and r²SCAN+rVV10's quantum vibrations of the atoms that the zero-point terms cover, with those under 50 cm⁻¹ raised to that. The spread is that of the methods with dispersion. It isn't the whole error, since tunnelling, other paths, anharmonic motion and the other atoms' entropy are left out. None is given where a barrier is too low for the theory, or from a molecule that the method binds by under 3kT. They haven't been checked against measurements, and aren't rates of growth or etching.", "tables": [{"of": "From the gas over the saddle. It's for a free site and an ideal gas at 1 Torr, and holds while adsorbed molecules mostly desorb again. None is given where they would mostly fill the site.", "rates": [{"celsius": 100, "log10_per_second": {"r²SCAN+rVV10": -7.0, "HSE06-D3(BJ)": null, "rev-vdW-DF2": -7.1, "RPBE": -22.2, "ωB97M-V on a cluster": null}}, {"celsius": 200, "log10_per_second": {"r²SCAN+rVV10": -5.6, "HSE06-D3(BJ)": -6.2, "rev-vdW-DF2": -5.6, "RPBE": -17.5, "ωB97M-V on a cluster": -6.4}, "spread_in_decades": 0.8}, {"celsius": 300, "log10_per_second": {"r²SCAN+rVV10": -4.6, "HSE06-D3(BJ)": -5.1, "rev-vdW-DF2": -4.6, "RPBE": -14.4, "ωB97M-V on a cluster": -5.3}, "spread_in_decades": 0.7}, {"celsius": 400, "log10_per_second": {"r²SCAN+rVV10": -3.9, "HSE06-D3(BJ)": -4.3, "rev-vdW-DF2": -3.9, "RPBE": -12.3, "ωB97M-V on a cluster": -4.5}, "spread_in_decades": 0.6}]}, {"of": "From the adsorbed complex over the saddle. The molecule can desorb instead, so this doesn't rank gases by how readily they react.", "rates": [{"celsius": 100, "log10_per_second": {"r²SCAN+rVV10": -6.7, "HSE06-D3(BJ)": -8.2, "rev-vdW-DF2": -5.7, "RPBE": -11.9, "ωB97M-V on a cluster": -8.5}, "spread_in_decades": 2.8}, {"celsius": 200, "log10_per_second": {"r²SCAN+rVV10": -2.7, "HSE06-D3(BJ)": -3.9, "rev-vdW-DF2": -2.0, "RPBE": -6.8, "ωB97M-V on a cluster": -4.1}, "spread_in_decades": 2.1}, {"celsius": 300, "log10_per_second": {"r²SCAN+rVV10": -0.1, "HSE06-D3(BJ)": -1.1, "rev-vdW-DF2": 0.5, "RPBE": -3.5, "ωB97M-V on a cluster": -1.3}, "spread_in_decades": 1.8}, {"celsius": 400, "log10_per_second": {"r²SCAN+rVV10": 1.7, "HSE06-D3(BJ)": 0.9, "rev-vdW-DF2": 2.2, "RPBE": null, "ωB97M-V on a cluster": 0.7}, "spread_in_decades": 1.5}]}, {"of": "Backwards from the path's end over the saddle. The molecule can desorb instead, so this doesn't rank gases by how readily they react.", "rates": [{"celsius": 100, "log10_per_second": {"r²SCAN+rVV10": -0.3, "HSE06-D3(BJ)": -1.9, "rev-vdW-DF2": 0.7, "RPBE": null, "ωB97M-V on a cluster": -2.4}, "spread_in_decades": 3.1}, {"celsius": 200, "log10_per_second": {"r²SCAN+rVV10": 2.2, "HSE06-D3(BJ)": 1.0, "rev-vdW-DF2": 3.0, "RPBE": null, "ωB97M-V on a cluster": 0.6}, "spread_in_decades": 2.4}, {"celsius": 300, "log10_per_second": {"r²SCAN+rVV10": 3.9, "HSE06-D3(BJ)": 2.9, "rev-vdW-DF2": 4.6, "RPBE": null, "ωB97M-V on a cluster": 2.5}, "spread_in_decades": 2.1}, {"celsius": 400, "log10_per_second": {"r²SCAN+rVV10": 5.1, "HSE06-D3(BJ)": 4.2, "rev-vdW-DF2": 5.6, "RPBE": null, "ωB97M-V on a cluster": 3.9}, "spread_in_decades": 1.7}]}]}, "notes": ["Si81–O105 parted between intermediate 1 and the path's end, along a rough scan that rose by 0.05 eV at most and stayed below the highest saddle.", "Where two minima follow each other on the path, the saddle between them wasn't located. They can differ in conformation or in bonding.", "HSE06-D3(BJ)'s exact exchange is on VASP's coarser grid (PRECFOCK = Fast). "], "states": {"about": "All of these are r²SCAN+rVV10's, unless a key names another method. An atom's number is its place in the cell, and a bonded neighbour is any atom within about 1.3 times the sum of the covalent radii, which at a saddle can be a mere contact. Energies count from the surface before the step, with any arriving gas far away. An imaginary wavenumber is from DFT's curvature along a direction that the optimiser's model gave, so its size is roughly a lower limit. Stiff vibrations are the harmonic ones above 1300 cm⁻¹, of the atoms around the reacting bonds alone. A slab's gap and edges are those of the whole thin slab at its k-points, surface states and underside included, so they aren't the material's own. Where a molecule has no bound empty level, its LUMO is a state of its box. The dipole is the whole cell's, and is positive where its positive end is on top. Bader's charges are from VASP's smooth valence density, in basins that critic2 found, and in tests lay up to 0.23 e from those of our DFT code (about 6% of Si's, and 10% of H's). Bader's charges are left out where their basins were doubtful, and on a slab with covalent bonds between like atoms, where their signs can mislead. Hirshfeld's are on another scale, and are usually several times smaller. ", "in_order": [{"state": "the surface before the step", "is": "a minimum", "lengths_Å": {"Si81–O105": 1.63}, "stiff_vibrations_per_cm": [3772], "bonded_neighbours_Å": {"Si81": "O85 1.62, O78 1.62, O57 1.62, O105 1.63", "O105": "H109 0.96, Si81 1.63"}, "bader_charges_e": {"Si81": 3.24, "O105": -1.47}, "hirshfeld_charges_e": {"Si81": 0.59, "O105": -0.28}, "gap_eV": {"r²SCAN+rVV10": 6.71, "HSE06-D3(BJ)": 7.75}, "band_edges_from_the_vacuum_eV": {"r²SCAN+rVV10": {"highest_filled": -8.31, "lowest_empty": -1.59}, "HSE06-D3(BJ)": {"highest_filled": -9.19, "lowest_empty": -1.44}}, "dipole_e_Å": -0.1}, {"state": "the arriving gas", "is": "a molecule of C₆H₆O", "lengths_Å": {"O113–H120": 0.96}, "bonded_neighbours_Å": {"O113": "H120 0.96, C114 1.37", "H120": "O113 0.96"}, "hirshfeld_charges_e": {"O113": -0.19, "H120": 0.17}, "homo_lumo_gap_eV": {"r²SCAN+rVV10": 4.65, "HSE06-D3(BJ)": 5.44}}, {"state": "the adsorbed complex", "is": "a minimum off the path, the lowest that was found with the gas whole, which may lie at another site", "energy_eV": -0.96, "lengths_Å": {"O113–H120": 0.98, "O113–H110": 1.78, "H120–O105": 1.89}, "bonded_neighbours_Å": {"O105": "H109 0.97, Si81 1.64", "H110": "O106 0.98", "O113": "H120 0.98, C114 1.37", "H120": "O113 0.98"}, "bader_charges_e": {"O105": -1.48, "H110": 0.7, "O113": -1.25, "H120": 0.68, "sum over the atoms from the gas": 0.05}, "hirshfeld_charges_e": {"O105": -0.26, "H110": 0.12, "O113": -0.14, "H120": 0.14}, "gap_eV": {"r²SCAN+rVV10": 4.73, "HSE06-D3(BJ)": 5.56}, "dipole_e_Å": 0.08}, {"state": "the path's start", "is": "a minimum", "energy_eV": -0.66, "lengths_Å": {"H120–O105": 1.99, "Si81–O113": 3.36, "O113–H120": 0.97, "Si81–O105": 1.63}}, {"state": "the saddle", "is": "a saddle", "energy_eV": 0.56, "lengths_Å": {"H120–O105": 1.14, "Si81–O113": 1.96, "O113–H120": 1.27, "Si81–O105": 1.75}, "angles_deg": {"O113–H120–O105": 123, "Si81–O105–H120": 90, "H120–O113–Si81": 77, "O105–Si81–O113": 70}, "imaginary_wavenumber_per_cm": 889, "bonded_neighbours_Å": {"Si81": "O78 1.63, O85 1.64, O57 1.68, O105 1.75, O113 1.96", "O105": "H109 0.99, H120 1.14, Si81 1.75", "O113": "C114 1.35, Si81 1.96", "H120": "O105 1.14"}, "hirshfeld_charges_e": {"Si81": 0.57, "O105": -0.19, "O113": -0.18, "H120": 0.13}, "gap_eV": {"r²SCAN+rVV10": 4.64, "HSE06-D3(BJ)": 5.31}, "dipole_e_Å": 0.22}, {"state": "intermediate 1", "is": "a minimum", "energy_eV": 0.28, "lengths_Å": {"H120–O105": 0.97, "Si81–O113": 1.75, "O113–H120": 1.9, "Si81–O105": 1.87}}, {"state": "the path's end", "is": "a minimum", "energy_eV": -0.46, "lengths_Å": {"H120–O105": 0.96, "Si81–O113": 1.63, "O113–H120": 3.53, "Si81–O105": 5.05}, "bonded_neighbours_Å": {"Si81": "O85 1.61, O57 1.61, O78 1.62, O113 1.63", "O105": "H120 0.96, H109 0.97", "O113": "C114 1.38, Si81 1.63", "H120": "O105 0.96"}, "hirshfeld_charges_e": {"Si81": 0.59, "O105": -0.31, "O113": -0.2, "H120": 0.11}, "gap_eV": {"r²SCAN+rVV10": 4.76, "HSE06-D3(BJ)": 5.43}, "dipole_e_Å": -0.16}, {"state": "the surface after the step", "is": "a minimum", "lengths_Å": {"Si81–O113": 1.63}, "bonded_neighbours_Å": {"Si81": "O57 1.61, O85 1.61, O78 1.62, O113 1.63", "O113": "C114 1.37, Si81 1.63"}, "bader_charges_e": {"Si81": 3.25, "O113": -1.41}, "hirshfeld_charges_e": {"Si81": 0.59, "O113": -0.2}, "gap_eV": {"r²SCAN+rVV10": 4.81, "HSE06-D3(BJ)": 5.52}, "band_edges_from_the_vacuum_eV": {"r²SCAN+rVV10": {"highest_filled": -6.24, "lowest_empty": -1.43}, "HSE06-D3(BJ)": {"highest_filled": -6.71, "lowest_empty": -1.19}}, "dipole_e_Å": 0.11}, {"state": "the leaving gas", "is": "a molecule of H₂O", "lengths_Å": {"H120–O105": 0.96}, "stiff_vibrations_per_cm": [1635, 3780, 3883], "bonded_neighbours_Å": {"O105": "H109 0.96, H120 0.96", "H120": "O105 0.96"}, "bader_charges_e": {"O105": -1.23, "H120": 0.62}, "hirshfeld_charges_e": {"O105": -0.31, "H120": 0.15}, "homo_lumo_gap_eV": {"r²SCAN+rVV10": 7.2, "HSE06-D3(BJ)": 7.96}}]}, "structures": {"about": "Positions in Å of the reacting groups and the atoms that hold them, with the vacuum along +z. The slab is periodic in its plane, so two bonded atoms may be printed a cell apart. The minima and saddles are r²SCAN+rVV10's.", "the path's start": "O57 5.22 11.10 11.67; O78 3.71 13.10 12.40; Si81 5.06 12.28 12.77; O85 6.33 13.26 12.81; O105 4.94 11.70 14.29; H109 4.24 11.05 14.45; O113 5.36 14.29 15.45; C114 4.21 14.81 15.93; C115 3.22 14.03 16.54; C116 2.07 14.64 17.03; C117 1.87 16.02 16.89; C118 2.87 16.78 16.28; C119 4.03 16.19 15.81; H120 5.28 13.32 15.39; H121 3.36 12.96 16.64; H122 1.31 14.03 17.51; H123 0.97 16.48 17.26; H124 2.73 17.85 16.16; H125 4.80 16.78 15.32", "the saddle": "O57 5.27 11.23 11.61; O78 3.68 13.03 12.47; Si81 5.02 12.22 12.94; O85 6.36 13.16 12.85; O105 4.70 10.86 13.98; H109 4.88 9.89 13.90; O113 4.81 12.81 14.80; C114 4.25 13.89 15.37; C115 3.20 13.74 16.28; C116 2.66 14.87 16.91; C117 3.15 16.14 16.62; C118 4.20 16.28 15.72; C119 4.75 15.16 15.10; H120 4.59 11.56 14.86; H121 2.82 12.75 16.50; H122 1.85 14.75 17.62; H123 2.72 17.01 17.11; H124 4.60 17.26 15.49; H125 5.59 15.26 14.42", "the path's end": "O57 5.29 11.11 11.79; O78 3.79 13.19 12.35; Si81 5.09 12.35 12.80; O85 6.39 13.31 12.83; O105 2.68 8.80 15.46; H109 3.48 8.59 14.95; O113 4.82 11.82 14.32; C114 4.20 12.59 15.28; C115 3.46 11.93 16.26; C116 2.78 12.67 17.22; C117 2.84 14.06 17.22; C118 3.61 14.71 16.25; C119 4.29 13.98 15.28; H120 2.24 9.49 14.95; H121 3.41 10.85 16.25; H122 2.20 12.15 17.97; H123 2.32 14.64 17.97; H124 3.69 15.80 16.25; H125 4.89 14.50 14.53"}, "run_times": ["search for the step's paths with the learned potential PET-MAD and D3(BJ) (125 atoms): 8,845 s on 16 vCPUs (AMD EPYC).", "first guesses at the step's saddles with the learned potential PET-MAD and D3(BJ) (125 atoms): 747 s on 16 vCPUs (AMD EPYC).", "searches for saddles and their ends with a learned potential, and not DFT, 3 runs (125 atoms): 36 to 382 s each on one shared H100.", "relaxations with a learned potential, and not DFT, 2 runs (122 to 125 atoms): 45 to 54 s each on one shared H100.", "checks of the proposed structures with the learned potential PET-MAD and D3(BJ), 2 runs (125 atoms): 49 to 276 s each on 8 vCPUs (AMD EPYC).", "search for the lowest product with the learned potential PET-MAD and D3(BJ) (125 atoms): 888 s on 16 vCPUs (AMD EPYC).", "single points of a molecule or a capped cluster in HSE06-D3(BJ), ωB97M-V, r²SCAN+rVV10, in a triple-zeta basis, in PySCF, 3 runs (3 to 13 atoms): 10 to 71 s each on 8 vCPUs (AMD EPYC, Intel Xeon).", "single points of a molecule or a capped cluster in HSE06-D3(BJ), ωB97M-V, r²SCAN+rVV10, in a triple-zeta basis, in PySCF, 4 runs (19 to 22 atoms): 137 to 443 s each on 16 vCPUs (AMD EPYC, Intel Xeon)."]}